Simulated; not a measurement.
{"formula": "CsCdP3O9", "space_group": "Pnma", "property": "point defect", "of": {"defect": "interstitial O"}, "method": {"name": "r²SCAN supercell at one k-point, searched from several starting structures in PBEsol, corrected for its size, and set against HSE06's band edges", "program": "VASP 6.6.1, with our DFT code for the band edges and the permittivity, and pydefect 0.10.1 for the correction"}, "notes": ["Charges from +2 to −2 were calculated, in a supercell of 112 atoms whose images lie 12.2 Å apart. There, at one mean-value k-point, away from Γ, VASP relaxed 17 defect structures with PBEsol, and then, with r²SCAN, the best at each charge that the defect held. A relaxation stops, often at its first step in the second functional, once it is predicted to gain under 4 meV more in the first or 8 meV in the second, and that gain is counted. One that runs out of steps may have up to 50 meV left. The size correction (after Kumagai and Oba) uses a static permittivity of 5.2 to 6.8 by axis.", "Each charge's spin was chosen at a k-point that splits degenerate levels, and in PBEsol unless another came close there, so a higher one may be the true one. Only its likeliest places were calculated, so a lower one may have been missed. Only the nearest neighbours are listed, so longer bonds may be left out.", "The remaining notes are on the crystal's structure and ground state.", "The gap in r²SCAN is typically 20 to 30% too narrow, by our tests."], "caution": "Some of these results are doubtful; see the notes after them.", "structure": {"cell": {"a": 9.622, "b": 7.533, "c": 12.69}, "sites": [["Cs", "4c", 0.1141, 0.25, 0.0838], ["Cd", "4c", 0.4857, 0.25, 0.7212], ["P", "4c", 0.2042, 0.25, 0.5412], ["P", "8d", 0.2479, 0.0517, 0.3506], ["O", "4c", 0.0966, 0.25, 0.6237], ["O", "4c", 0.293, 0.25, 0.3159], ["O", "4c", 0.3553, 0.25, 0.5681], ["O", "8d", 0.121, 0.049, 0.8679], ["O", "8d", 0.1431, 0.5143, 0.2744], ["O", "8d", 0.1735, 0.0852, 0.4624]], "relaxed_in": "r²SCAN", "starting_structure": "a measured one from the Crystallography Open Database"}, "values": {"stable_charges": null, "transition_levels": null, "formation_energy_with_fermi_level_at_valence_band_top_eV": null, "formation_energy_with_fermi_level_in_mid_gap_eV": null}, "ground_state": {"method": "r²SCAN", "program": "our DFT code", "energy_above_hull_meV_per_atom": 0, "magnetic_order": "none"}, "notes_on_the_results": {"notes": ["The band edges are HSE06's, by our DFT code, 6.4 eV apart. Aligned by the mean electrostatic potential, HSE06's valence-band top lies 0.84 eV below r²SCAN's, and its conduction-band bottom 0.32 eV above r²SCAN's, whose gap is 5.26 eV with the supercell's settings. Unless it is said below, a deep level stays put while those edges move, so its depth changes by that edge's shift.", "The defect's levels aren't settled, since at a charge of −2 a run didn't finish or didn't settle.", "The study goes on without counting those runs of the defect, so none of the numbers below is settled. As the Fermi level rises through the gap, the defect's charge goes from +1 to −1, then −2. (+1/−1) isn't settled: it comes out 1.35 eV above the valence-band top and 5.08 eV below the conduction-band bottom, but would move towards the trapped hole's level by as much as that one is too deep, divided by its change of charge. The crossing (+1/−2) doesn't depend on that, and lies 2.18 eV above the valence-band top. (−1/−2) lies 3.86 eV above the valence-band top and 2.56 eV below the conduction-band bottom: its hole traps itself on a pair of O that were 2.52 Å apart. That comes from the closed shell's own orbital, counted from the band edge, which avoids the self-interaction that spreads such a carrier. This level moves with that edge, so HSE06's shift is no part of its depth.", "At a charge of −2, it has 1 P at 1.49 Å, and one P atom has moved 1.1 Å towards it. At a charge of +1, with one unpaired electron and 79% of the atoms' spin on one O, it has 1 O at 1.37 Å. At a charge of −1 the defect has the trapped hole. It is shared by two O, which close from 2.52 to 2.29 Å and hold 66% and 27% of its orbital.", "Formation energy, not settled: 1.44 eV with the Fermi level in mid-gap (1.95 eV at the valence-band top and −4.34 eV at the conduction-band bottom), under the conditions of growth that favour the defect most, with a chemical potential, counted from the element at 0 K, of −1.10 eV for O, in equilibrium with O₂ gas at 1000 K and 1 bar. Under the conditions that favour it least, it costs 2.10 eV more. Where the energy is below zero, the defect would form until it had moved the Fermi level.", "At a charge of −1 the defect can capture an electron from the conduction-band bottom, which frees 2.56 eV. Its luminescence isn't settled, since its levels aren't, so these numbers are only for information. The atoms then move, by 4.7 amu^½ Å in mass-weighted distance, and give 1.68 eV to phonons, so the emission peaks at 0.88 eV. Of that relaxation, 0.46 eV is the correction for the cell's size, mostly for the ions' polarisation beyond it. The motion and its forces are only those within the cell. By the forces that set off that motion, the phonons' mean energy is 76 meV, and so the Huang–Rhys factor is 22. That makes the band 0.84 eV wide at half its height in the cold, and 0.89 eV at 300 K. The two states' parabolas cross 0.12 eV up, which is the classical barrier to capture without light. Any error in HSE06's gap passes into these energies.", "At a charge of −2 at least one starting structure didn't settle, or rearranged the whole cell, and is left out."], "on_the_method": {"known_error": "This sort of defect wasn't checked systematically, but donors' levels deeper than 0.1 eV were 0.4 eV from measured ones on average, and anion vacancies' 0.6 eV; formation energies were 0.5 eV off for Schottky and Frenkel pairs, nearly all in halides, and a like calculation of neutral oxygen vacancies was 0.8 eV off."}}, "run_times": {"this_property": ["Our DFT code, r²SCAN single point (56 atoms, 12 k-points): 29 s on 4 vCPUs (AMD EPYC).", "Our DFT code, HSE06 single point with band energies (56 atoms, 8 k-points, bands at 1 k-point): 3.2 min on 32 vCPUs (AMD EPYC).", "Our DFT code, r²SCAN single point with band energies (56 atoms, 24 k-points, bands at 4 k-points): 18 s on 16 vCPUs (AMD EPYC).", "Our DFT code, r²SCAN DFPT Γ-point phonons, permittivity and Born charges with their ground state (56 atoms, 12 k-points, further k-points of its own for the field's response): 4.2 min on 16 vCPUs (AMD EPYC).", "pydefect, finite-size charge corrections, 22 runs: 2 to 6 s each on 4 vCPUs (AMD EPYC), summing to 67 s.", "Its runs, timed or not, include those on the perfect crystal, and any on an element, but not those behind its hull of competing phases."]}}